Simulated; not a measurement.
{"formula": "Ge4SeS3", "space_group": "P-1", "property": "a dopant's or impurity's charge states, levels and formation energy", "of": {"defect": "interstitial Co"}, "series": ["Guests between the atoms in Ge4SeS3 (P-1)", "Co between the atoms in different crystals"], "results": {"r²SCAN+rVV10": {"method": {"name": "r²SCAN+rVV10 supercell at one k-point, searched from several starting structures in PBEsol, corrected for its size, and set against HSE06's band edges, with the energies of the states that are stable or nearly so from a larger supercell of 144 atoms at four k-points", "program": "VASP 6.6.1 for the supercells and the alignment of the band edges, and our DFT code for the host's permittivities, gap in HSE06 and competing phases, with our own scripts for the search, the relaxations and the size correction", "known_error": "As it's run here, against 10 measured levels of interstitials (all in Si or Ge), this method was 0.08 eV off on average, or 7% of the gap (18% at worst), where guessing mid-gap is 27% off. Any that it didn't find in the gap (2) count as at its edge. That passed our mark. The tests of the method as it's run here weren't blind: the calculation, and our rules for which values count, were refined after results on those cases had been seen, though nothing was fitted to them. Formation energies were checked only for 8 interstitial 3d metals in Si, and were 0.43 eV (16%) from measured ones on average, and mostly too low.", "formation_energies": "They are VASP's, all lowered by 0.01 eV, which is our DFT code's difference from it on single points at a charge of +1, each with its own elements. That is because VASP's PAW files here are lighter."}, "values": {"host_band_gap_in_HSE06_eV": 1.62, "stable_charges": [2, 1, -1], "further_charges_may_be_stable": true, "transition_levels": [{"charges": "+2/+1", "above_valence_band_eV": 0.23, "below_conduction_band_eV": 1.39}, {"charges": "+1/-1", "above_valence_band_eV": 0.9, "below_conduction_band_eV": 0.71}], "formation_energy_with_fermi_level_at_valence_band_top_eV": {"+3": 1.02, "+2": 0.84, "+1": 1.06, "0": 1.97, "-1": 2.87}, "formation_energy_with_fermi_level_in_mid_gap_eV": 1.87, "growth_for_these_energies": {"favours_the_defect": "most", "chemical_potentials_from_elements_at_0_K_eV": {"Co": -0.9}, "in_equilibrium_with": ["the phases into which the crystal would decompose, in its place", "elemental Ge", "solid GeS₂ from the Materials Project", "solid Co₂Ge₃S₃ from the Materials Project"]}, "unpaired_electrons": {"+2": null, "+1": 2, "-1": 0}, "capture_of_a_carrier": {"charge_before": -1, "captures": "hole", "zero_phonon_line_eV": 0.9, "relaxation_energy_eV": 0.37, "mean_phonon_energy_meV": null, "huang_rhys_factor": null, "classical_barrier_to_nonradiative_capture_eV": null, "emission_peak_if_radiative_eV": 0.53, "emission_width_at_300_K_eV": 0.33}}, "bader_charges": {"method": "Bader's partition of r²SCAN+rVV10's density in our DFT code, on VASP's structures and spins, in units of e. They are usually much smaller than formal charges.", "by_the_cell's_charge": {"+2": {"guest": 0.42, "nearest_neighbours": [{"element": "Ge", "count": 3, "mean_charge": 0.86, "in_the_perfect_crystal": 0.82}, {"element": "S", "count": 3, "mean_charge": -0.83, "in_the_perfect_crystal": -0.86}]}, "+1": {"guest": 0.42, "nearest_neighbours": [{"element": "Ge", "count": 3, "mean_charge": 0.8, "in_the_perfect_crystal": 0.82}, {"element": "S", "count": 3, "mean_charge": -0.87, "in_the_perfect_crystal": -0.86}]}, "−1": {"guest": 0.13, "nearest_neighbours": [{"element": "Ge", "count": 3, "mean_charge": 0.67, "in_the_perfect_crystal": 0.82}, {"element": "S", "count": 3, "mean_charge": -0.87, "in_the_perfect_crystal": -0.86}]}}}, "second_code": {"method": "Our DFT code repeated the stable states in r²SCAN+rVV10 as single points on VASP's structures and spins, with its own PAW files and its own energies of the elements. It then searched each for a lower electronic state, with the spin free and the atoms held. The structures, the band edges, any change in a larger supercell and any hydrogen-like estimate are taken from the first calculation, so those aren't checked.", "levels_above_valence_band": {"(+2/+1)": {"VASP_eV": 0.23, "dft_eV": 0.21, "difference_as_percent_of_the_gap": -0.8}, "(+1/−1)": {"VASP_eV": 0.9, "dft_eV": 0.95, "difference_as_percent_of_the_gap": 2.7}}, "formation_energy_from_the_elements_in_mid_gap": {"VASP_eV": 0.98, "dft_eV": 0.97, "difference_as_percent": -1.2}, "search_by_charge": {"+2": "It found no state more than 0.05 eV lower.", "+1": "It found no state more than 0.05 eV lower.", "−1": "It found no state more than 0.05 eV lower."}}}, "HSE06": {"method": {"name": "HSE06 supercell at one k-point, with the atoms relaxed from where r²SCAN+rVV10 left them after a search in PBEsol, and also from where the other hybrid did, and corrected for its size, with r²SCAN+rVV10's changes of energy in a larger supercell of 144 atoms at four k-points", "program": "Our DFT code, after the semilocal runs in VASP 6.6.1, with our own scripts for the search, the relaxations and the size correction", "known_error": "As it's run here, against 9 measured levels of interstitials (all in Si or Ge), this method was 0.13 eV off on average, or 12% of the gap (28% at worst), where guessing mid-gap is 26% off. Any that it didn't find in the gap (2) count as at its edge. That missed our pass mark, since it lacked over a fifth of the levels. It gave no value for 1 more. The tests of the method as it's run here weren't blind: the calculation, and our rules for which values count, were refined after results on those cases had been seen, though nothing was fitted to them."}, "values": {"host_band_gap_eV": 1.64, "stable_charges": [2, 1, 0, -1], "transition_levels": [{"charges": "+2/+1", "above_valence_band_eV": 0.24, "below_conduction_band_eV": 1.4}, {"charges": "+1/0", "above_valence_band_eV": 1.28, "below_conduction_band_eV": 0.36}, {"charges": "0/-1", "above_valence_band_eV": 1.36, "below_conduction_band_eV": 0.28}], "capture_of_a_carrier": {"check_of_the_relaxation_energy": {"method": "r²SCAN+rVV10 in VASP, on its own structures, corrected for each cell's size", "in_the_first_supercell_at_one_k_point_eV": 0.36, "in_144_atoms_with_four_k_points_eV": 0.44}, "charge_before": 0, "captures": "hole", "zero_phonon_line_eV": 1.28, "relaxation_energy_eV": 0.46, "mean_phonon_energy_meV": null, "huang_rhys_factor": null, "classical_barrier_to_nonradiative_capture_eV": null, "emission_peak_if_radiative_eV": 0.81, "emission_width_at_300_K_eV": 0.37}}}, "DD-RSH-CAM": {"method": {"name": "DD-RSH-CAM supercell at one k-point, with the atoms relaxed from where r²SCAN+rVV10 left them after a search in PBEsol, and also from where the other hybrid did, and corrected for its size, with r²SCAN+rVV10's changes of energy in a larger supercell of 144 atoms at four k-points", "program": "Our DFT code, after the semilocal runs in VASP 6.6.1, with our own scripts for the search, the relaxations and the size correction", "known_error": "As it's run here, against 9 measured levels of interstitials (all in Si or Ge), this method was 0.23 eV off on average, or 20% of the gap (54% at worst), and mostly too high, where guessing mid-gap is 26% off. Any that it didn't find in the gap (2) count as at its edge. That missed our pass mark, since it lacked over a fifth of the levels. It gave no value for 1 more. The tests of the method as it's run here weren't blind: the calculation, and our rules for which values count, were refined after results on those cases had been seen, though nothing was fitted to them."}, "values": {"host_band_gap_eV": 1.57, "stable_charges": null, "transition_levels": [{"charges": "+2/+1", "above_valence_band_eV": 1.02, "below_conduction_band_eV": 0.56}, {"charges": "+1/-1", "above_valence_band_eV": null, "below_conduction_band_eV": null}]}}}, "formation_energy_from_the_elements_in_mid_gap": {"about": "The guest comes from its element at 0 K, and any atom that it replaces returns to its own, so no compound limits their chemical potentials. The Fermi level is in the middle of HSE06's gap, and each method has its own lowest charge there. The elements have r²SCAN's structures and magnetic orders in each method, but for weak moments and moves worth under 0.05 eV, and any change that r²SCAN found in a larger supercell is added in each. Unless it's noted otherwise, the r²SCAN and rev-vdW-DF2 values are VASP's, shifted by our DFT code's difference from it on single points in r²SCAN. The HSE06 value comes from the same code and supercells as its levels, with no dispersion forces. The rev-vdW-DF2 value comes from single points in VASP on r²SCAN's structures and spins, at each charge within 0.5 eV of the lowest in r²SCAN. HSE06's and rev-vdW-DF2's formation energies haven't been checked against measurements. The charge in mid-gap is +1 in r²SCAN+rVV10, +1 in HSE06, −1 in rev-vdW-DF2. HSE06's value rests on elemental Co, and a hybrid is poorly suited to a magnetic metal.", "r²SCAN+rVV10": {"program": "VASP, shifted towards our DFT code", "charge": 1, "energy_eV": 0.97}, "HSE06": {"program": "our DFT code", "charge": 1, "energy_eV": 0.35, "by_charge_with_fermi_level_at_valence_band_top_eV": {"+2": -0.7, "+1": -0.47, "0": 0.81, "−1": 2.17}}, "rev-vdW-DF2": {"program": "VASP, shifted towards our DFT code", "charge": -1, "energy_eV": 0.84}, "agreement": {"on_the_sign": "they agree", "spread_eV": 0.62, "spread_as_percent_of_the_mean_size": 86}}, "explaining_quantities": {"about": "These are for the first supercell, and the charges that came out stable, except those whose energy is only an estimate. Each functional relaxes from the last one's structure, and stops once it's predicted to gain under 8 meV more (16 in r²SCAN, after its first step), so distances may be a few hundredths of an Å off its own minimum, or still the last one's. One k-point can split bonds that should be equal, by as much as 6% for a soft centre in a narrow gap, and so a splitting of that size doesn't show a real distortion. A guest's move off its site may be false too. Orbitals are Kohn–Sham ones at the supercell's one k-point, which misses the band edges, and count from that functional's own valence-band top with no correction for the cell's charge, so they aren't transition levels. The nearest atoms needn't all be bonded.", "host_band_edges_on_r²SCAN+rVV10's_structure_with_the_mean_potentials_aligned": {"r²SCAN+rVV10": {"valence_band_top_eV": 0.0, "conduction_band_bottom_eV": 1.24}, "HSE06": {"valence_band_top_eV": -0.19, "conduction_band_bottom_eV": 1.43}}, "host_static_permittivity_in_r²SCAN_principal_values": [16.8, 17.2, 20.9], "r²SCAN+rVV10": {"moments_and_shares": "within VASP's atomic spheres", "by_charge": {"+2": {"is_settled": false, "nearest_atoms_Å": {"Ge": [2.27, 2.4, 2.41], "S": [2.3, 2.4, 2.41]}, "largest_move_of_a_host_atom_Å": 0.69, "the_cell's_moment_μB": 1, "moment_on_the_guest_μB": 1.0, "highest_filled_orbital": {"eV": -0.15, "percent_on_the_guest": 30}, "lowest_empty_orbital": {"eV": 0.52, "percent_on_the_guest": 36}}, "+1": {"nearest_atoms_Å": {"Ge": [2.3, 2.42, 2.46], "S": [2.32, 2.41, 2.52]}, "largest_move_of_a_host_atom_Å": 0.45, "the_cell's_moment_μB": 2, "moment_on_the_guest_μB": 1.51, "highest_filled_orbital": {"eV": 0.08, "percent_on_the_guest": 27}, "lowest_empty_orbital": {"eV": 1.06, "percent_on_the_guest": 28}}, "-1": {"nearest_atoms_Å": {"S": [2.16, 2.48, 2.5], "Ge": [2.31, 2.32, 2.35]}, "largest_move_of_a_host_atom_Å": 0.67, "the_cell's_moment_μB": 0, "highest_filled_orbital": {"eV": 0.38, "percent_on_the_guest": 28}, "lowest_empty_orbital": {"eV": 1.37, "percent_on_the_guest": 8}}}}, "HSE06": {"moments_and_shares": "Hirshfeld's and Voronoi's, in our DFT code", "by_charge": {"+2": {"nearest_atoms_Å": {"S": [2.32, 2.39, 2.4], "Ge": [2.43, 2.64, 2.69]}, "largest_move_of_a_host_atom_Å": 0.54, "the_cell's_moment_μB": 3, "moment_on_the_guest_μB": 2.38, "highest_filled_orbital": {"eV": -0.22, "percent_on_the_guest": 3}, "lowest_empty_orbital": {"eV": 1.45, "percent_on_the_guest": 41}}, "+1": {"nearest_atoms_Å": {"Ge": [2.32, 2.5, 2.54], "S": [2.41, 2.41, 2.52]}, "largest_move_of_a_host_atom_Å": 0.34, "the_cell's_moment_μB": 2, "moment_on_the_guest_μB": 1.71, "highest_filled_orbital": {"eV": -0.06, "percent_on_the_guest": 12}, "lowest_empty_orbital": {"eV": 1.7, "percent_on_the_guest": 2}}, "0": {"nearest_atoms_Å": {"S": [2.28, 2.46, 2.61], "Ge": [2.34, 2.44, 2.54]}, "largest_move_of_a_host_atom_Å": 0.54, "the_cell's_moment_μB": 1, "moment_on_the_guest_μB": 1.54, "highest_filled_orbital": {"eV": 0.74, "percent_on_the_guest": 12}, "lowest_empty_orbital": {"eV": 1.71, "percent_on_the_guest": 2}}, "-1": {"nearest_atoms_Å": {"S": [2.22, 2.55, 2.55], "Ge": [2.37, 2.43, 2.45]}, "largest_move_of_a_host_atom_Å": 0.75, "the_cell's_moment_μB": 0, "moment_on_the_guest_μB": 1.32, "highest_filled_orbital": {"eV": 0.89, "percent_on_the_guest": 15}, "lowest_empty_orbital": {"eV": 1.69, "percent_on_the_guest": 5}}}}, "DD-RSH-CAM": {"moments_and_shares": "Hirshfeld's and Voronoi's, in our DFT code", "by_charge": {"+2": {"is_settled": false, "nearest_atoms_Å": {"S": [2.39, 2.4, 2.41], "Ge": [2.48, 2.73, 2.79]}, "largest_move_of_a_host_atom_Å": 0.45, "the_cell's_moment_μB": 3, "moment_on_the_guest_μB": 2.7, "highest_filled_orbital": {"eV": -0.28, "percent_on_the_guest": 1}, "lowest_empty_orbital": {"eV": 1.59, "percent_on_the_guest": 2}}, "+1": {"is_settled": false, "nearest_atoms_Å": {"S": [2.34, 2.46, 2.62], "Ge": [2.5, 2.65, 2.66]}, "largest_move_of_a_host_atom_Å": 0.52, "the_cell's_moment_μB": 2, "moment_on_the_guest_μB": 2.6, "highest_filled_orbital": {"eV": 0.68, "percent_on_the_guest": 10}, "lowest_empty_orbital": {"eV": 1.57, "percent_on_the_guest": 3}}, "-1": {"is_settled": false, "nearest_atoms_Å": {"S": [2.33, 2.6, 2.63], "Ge": [2.55, 2.61, 2.62]}, "largest_move_of_a_host_atom_Å": 0.86, "the_cell's_moment_μB": 2, "moment_on_the_guest_μB": 2.59, "highest_filled_orbital": {"eV": 1.0, "percent_on_the_guest": 6}, "lowest_empty_orbital": {"eV": 1.64, "percent_on_the_guest": 1}}}}}, "structure": {"host": {"relaxed_in": "r²SCAN+rVV10", "relaxed_by": "our DFT code", "cell": {"a": 5.773, "b": 5.773, "c": 11.269, "alpha": 101.96, "beta": 101.63, "gamma": 101.46}, "sites": [["Ge", "2i", 0.1141, 0.2519, 0.1172], ["Ge", "2i", 0.2436, 0.6238, 0.6297], ["Ge", "2i", 0.2426, 0.8629, 0.371], ["Ge", "2i", 0.3783, 0.2491, 0.8775], ["Se", "2i", 0.299, 0.2985, 0.3499], ["S", "2i", 0.1939, 0.2135, 0.657], ["S", "2i", 0.2077, 0.6946, 0.1495], ["S", "2i", 0.2966, 0.8087, 0.8512]], "starting_structure": "an ordered model of a disordered alloy, made by putting other elements into a structure from the Materials Project or the Crystallography Open Database and relaxing it with the learned potential PET-OMat"}, "defect_in_r²SCAN+rVV10": {"supercell_vectors_Å": [[2.353, -11.303, 0.0], [-11.546, -0.059, -0.001], [-3.515, 2.827, -10.665]], "the_16_nearest_atoms_from_the_guest_by_charge_Å": {"+2, not settled": [["Ge", -1.46, 1.15, 1.3], ["S", 1.02, -0.8, -1.9], ["Ge", -1.39, -1.09, -1.62], ["S", 1.9, 0.55, 1.35], ["Ge", 0.75, 1.6, -1.63], ["S", -0.19, -2.0, 1.34], ["Ge", 2.23, -1.84, 1.12], ["Se", -0.94, 0.75, 3.67], ["S", -2.74, 2.2, -1.84], ["S", -1.47, 3.47, 1.36], ["S", -3.73, 0.65, 1.36], ["Ge", 0.96, 3.83, 1.06], ["Ge", -3.56, -1.79, 1.06], ["S", 3.03, 2.2, -1.79], ["S", -1.47, -3.45, -1.82], ["Ge", -0.73, -1.78, 3.76]], "+1": [["Ge", 1.52, -1.12, -1.3], ["S", -0.97, 1.07, 1.82], ["S", -1.9, -0.49, -1.4], ["Ge", -0.67, -1.8, 1.47], ["Ge", 1.51, 1.21, 1.53], ["S", 0.22, 2.08, -1.39], ["Ge", -2.2, 1.91, -1.18], ["S", 2.77, -2.1, 1.76], ["Se", 0.99, -0.7, -3.7], ["Ge", -0.88, -3.79, -1.12], ["S", 1.54, -3.47, -1.44], ["S", -3.0, -2.17, 1.72], ["S", 3.8, -0.63, -1.43], ["Ge", 3.64, 1.82, -1.1], ["Ge", -1.55, -1.02, -3.8], ["Ge", 0.79, 1.83, -3.8]], "-1": [["S", -1.22, 0.95, 1.51], ["Ge", 1.43, -1.16, -1.39], ["Ge", 1.89, 0.87, 1.03], ["Ge", -0.48, -2.04, 1.05], ["S", 0.3, 1.92, -1.54], ["S", -1.86, -0.67, -1.53], ["Ge", -2.14, 1.74, -1.38], ["S", 2.81, -2.28, 1.58], ["S", 1.6, 3.35, 1.51], ["Se", 0.96, -0.82, -3.82], ["S", -2.97, -2.28, 1.52], ["S", -0.11, -2.19, 3.49], ["Ge", -1.09, 0.94, 3.87], ["S", 1.49, -3.53, -1.55], ["S", 3.76, -0.72, -1.57], ["Ge", -1.64, 3.57, 1.33]]}}}, "notes": {"on all the methods": ["Charges from +3 to −1 were calculated, in a supercell of 64 atoms whose images lie 11.5 Å apart. There, at one mean-value k-point, away from Γ, VASP relaxed 211 defect structures with PBEsol, and then, with r²SCAN+rVV10, the best at each charge that the defect held. A relaxation stops, often at its first step in the second functional, once it is predicted to gain under 4 meV more in the first or 8 meV in the second (16 after its first step), and that gain is counted. One that runs out of steps may have up to 50 meV left. The size correction (after Kumagai and Oba) uses a static permittivity of 17 to 21 by axis. Of the structures in PBEsol, 120 began from random places, at charges of +3, +2, +1, 0 and −1. An earlier best structure at each such charge was also relaxed further in PBEsol, towards a tolerance of 0.2 meV. Where PBEsol left other forms near the best there, the lowest few were relaxed in r²SCAN+rVV10 too. Last, two in PBEsol began from the best structure of a nearby charge. That stage, with its finds carried to nearby charges, lowered the first supercell's own state by 0.20 eV at 0. Since the first supercell's size can decide between close structures, two more of them, at a charge of +1, were relaxed in r²SCAN+rVV10 in a larger one too. No clearly lower state came of that.", "Only its likeliest places and some random ones were calculated, so a lower one may have been missed.", "A guest that takes a host atom's site, and leaves that atom between the others, can count as this defect too, but the search often misses such forms. The values aren't compared with those of the two as separate defects, which may cost less.", "Only the nearest neighbours are listed, so longer bonds may be left out.", "Every value leaves out spin–orbit coupling, which in r²SCAN+rVV10 hardly changes the host's gap.", "The host was relaxed with its symmetry kept. On a coarser k-mesh that both codes took, VASP's gap with the supercell's PAW files differs from our DFT code's in HSE06 by +0.005 eV (+0.3%), and in DD-RSH-CAM by +0.045 eV (+2.9%). The conduction-band bottom is set by our DFT code's gap, so depths below it from VASP's cells would change by as much against VASP's own.", "DD-RSH-CAM's share of exact exchange comes from the electronic permittivity in r²SCAN, and wasn't made self-consistent. Fitted to the screening in the random-phase approximation on r²SCAN's bands, its inverse range is 1.26 Å⁻¹.", "The search can still miss a lower structure. In 91 settled defects of a random sample, twelve further random starting structures at each charge that they held lowered the least energy at some Fermi level by over 0.1 eV in 11, in r²SCAN's first supercell. The median of those falls was 0.4 eV (17% of the gap), and the largest 1.9 eV. Counting unstable charges too, 27 of 424 states fell by over 0.1 eV. This record's search had one more round than was tested there, and how often that still misses a structure wasn't measured.", "At a charge of 0, the search's last stage replaced its earlier state, for a gain of under 0.5 eV. That earlier state could still be the lower in a larger supercell or a hybrid.", "To scale any error here, 0.1 eV is 6.2% of this crystal's gap in HSE06. The tests and other runs of ours that the methods' notes cite mostly used earlier builds of the programs."], "on r²SCAN+rVV10": ["Aligned by the mean electrostatic potential, HSE06's valence-band top lies 0.19 eV below r²SCAN+rVV10's, and its conduction-band bottom 0.19 eV above r²SCAN+rVV10's, whose gap is 1.24 eV with the supercell's settings. Unless it is said below, a deep level stays put while those edges move, so its depth changes by that edge's shift.", "With r²SCAN+rVV10, VASP also relaxed the states that are stable or nearly so in a larger supercell, of 144 atoms whose images lie 15.3 Å apart, and corrected them likewise. That changed their energies by +0.07 eV at +3, +0.02 eV at +2, −0.06 eV at +1, 0.00 eV at 0 and −0.06 eV at −1. In that cell they and the perfect crystal were last relaxed with four k-points in place of one, which by itself changed their energies by up to 0.03 eV. The results include those changes, while the structures and the relaxation that follows a capture are the first cell's. Any other charge takes the change of the nearest one that was repeated. Counting from the valence-band top, the first cell alone gave (+2/+1) at 0.31 eV; (+1/0) at 0.85 eV; (0/−1) at 0.96 eV.", "The level (+1/−1) takes more than one electron at once, but there the charge 0 lies 0.00 eV higher, so near that a negative U isn't shown.", "At a charge of +2, with one unpaired electron and 79% of the atoms' spin on one Co, it has 3 Ge at 2.27 to 2.41 Å and 3 S at 2.30 to 2.41 Å. At a charge of +1, with two unpaired electrons and 78% of the atoms' spin on one Co, it has 3 Ge at 2.30 to 2.46 Å and 3 S at 2.32 to 2.52 Å. At a charge of −1, it has 3 S at 2.16 to 2.50 Å and 3 Ge at 2.31 to 2.35 Å.", "These energies put the crystal 27 meV per atom above its competing phases of other formulas, which is within the functional's error, so it is taken as level with them, which narrows the chemical potentials' range or fixes them. From its element at 0 K, whatever else that would form, it costs 0.90 eV less.", "At a charge of −1 the defect can capture a hole from the valence-band top, which frees 0.90 eV. The atoms then rearrange, by 22.7 amu^½ Å in mass-weighted distance, and give 0.37 eV to phonons, so the emission peaks at 0.53 eV. Of that relaxation, 0.05 eV is the correction for the cell's size, mostly for the ions' polarisation beyond it. The motion and its forces are only those within the cell. An atom moves by 1.5 Å or more, even to the nearest copy of the final structure. Any error in HSE06's gap passes into these energies. This capture is at the level (0/−1), 0.90 eV above the valence-band top and 0.72 eV below the conduction-band bottom. That isn't among the levels above, since the state at a charge of 0 misses being stable by 0.00 eV where it comes nearest. In that state, with one unpaired electron and 73% of the atoms' spin on one Co, it has 3 S at 2.23 to 2.53 Å and 3 Ge at 2.30 to 2.44 Å. One pair of parabolas doesn't describe so long a move, so the phonons' energy, the Huang–Rhys factor and the barrier can't be trusted. This isn't the light of a transition within Co's own d or f shells, which wasn't calculated. In our tests of an earlier version of this method in GaN, emission peaks were 0.15 to 0.9 eV too low, or 4 to 26% of its gap. This capture's relaxation rests on one k-point in the first supercell, and has no usable check on more. ", "Where Co has a partly filled d or f shell, its levels are less sure, since r²SCAN misplaces such a shell. The spin isn't settled, since in the first supercell, with three unpaired electrons the charge of +2 lies only about 0.14 eV higher than with one. That near the valence-band top, and at so high a charge, (+2/+1) may not lie in the gap at all, given the error of the correction for the cell's size.", "The chemical potentials rest on energies at 0 K in r²SCAN+rVV10, by our DFT code, of the elements, the host and any competing phases, each relaxed within its symmetry and searched for lower magnetic states in small cells. Those phases were picked from lists of known and predicted crystals by earlier calculations and learned potentials' estimates, so one may have been missed. Unmeasured cells that seem to be only the host with a little of the guest weren't counted."], "on HSE06": ["Our DFT code then relaxed the perfect cell and nine of the defect's structures in HSE06, on the same lattice but without dispersion forces. The perfect cell's atoms moved by up to 0.02 Å, which gained 0.02 eV, and the defect's structures were given the same moves beforehand. The valence-band top and the gap of 1.64 eV are HSE06's by our DFT code for the crystal's own cell, whose atoms were relaxed likewise, but on a k-mesh and with its symmetry kept. That widened the gap by 0.02 eV.", "At each structure's end our DFT code searched for a lower electronic state, with the net spin free. The atoms were held in that search, so it can miss a state that is lower only once they have moved. At a charge of −1 the state that counts is that search's, with opposed moments and no net spin, and lies 0.18 eV below the state with no net spin from which the search began, which is part of its gain on relaxing.", "At a charge of +1 the defect was also relaxed from the structure and spin that it has in DD-RSH-CAM, which gave no clearly lower state that it holds tightly.", "With r²SCAN+rVV10, VASP also relaxed the states that are stable or nearly so in a larger supercell, of 144 atoms whose images lie 15.3 Å apart, and corrected them likewise. That changed their energies by +0.07 eV at +3, +0.02 eV at +2, −0.06 eV at +1, 0.00 eV at 0 and −0.06 eV at −1. In that cell they and the perfect crystal were last relaxed with four k-points in place of one, which by itself changed their energies by up to 0.03 eV. HSE06 wasn't run in that cell, and its energies at those charges are given the same changes. Any other charge takes the change of the nearest one that was repeated.", "As the Fermi level rises through the gap, the defect's charge goes from +2 to +1, then 0, then −1. (+2/+1) lies 0.24 eV above the valence-band top and 1.40 eV below the conduction-band bottom. (+1/0) lies 1.28 eV above the valence-band top and 0.36 eV below the conduction-band bottom. (0/−1) lies 1.36 eV above the valence-band top and 0.28 eV below the conduction-band bottom.", "Counting from the valence-band top, the study from r²SCAN+rVV10's energies, in HSE06's gap of 1.62 eV on r²SCAN's structure, has (+2/+1) at 0.23 eV; (+1/−1) at 0.90 eV.", "At a charge of +2, with three unpaired electrons and 79% of the atoms' spin on one Co, it has 3 S at 2.32 to 2.40 Å and 3 Ge at 2.43 to 2.69 Å. At a charge of +1, with two unpaired electrons and 82% of the atoms' spin on one Co, it has 3 Ge at 2.32 to 2.54 Å and 3 S at 2.41 to 2.52 Å. At a charge of 0, with one unpaired electron and 66% of the atoms' spin on one Co, it has 3 S at 2.28 to 2.61 Å and 3 Ge at 2.34 to 2.54 Å. At a charge of −1, it has 3 S at 2.22 to 2.55 Å and 3 Ge at 2.37 to 2.45 Å, and one S atom has moved 0.8 Å off its site.", "The defect's own relaxation in HSE06 gained 0.08 eV at +3, 0.06 eV at +2, 0.14 eV at +1, 0.10 eV at 0 and 0.21 eV at −1.", "At a charge of 0 the defect can capture a hole from the valence-band top, which frees 1.28 eV. The atoms then rearrange, by 24.0 amu^½ Å in mass-weighted distance, and give 0.46 eV to phonons, so the emission peaks at 0.81 eV. Of that relaxation, 0.07 eV is the correction for the cell's size, mostly for the ions' polarisation beyond it. The motion and its forces are only those within the cell. An atom moves by 1.5 Å or more, even to the nearest copy of the final structure. Any error in HSE06's gap passes into these energies. One pair of parabolas doesn't describe so long a move, so the phonons' energy, the Huang–Rhys factor and the barrier can't be trusted. This isn't the light of a transition within Co's own d or f shells, which wasn't calculated. This hybrid's light, as it's calculated here, wasn't checked against measurement.", "Where Co has a partly filled d or f shell, its levels are less sure, since its starting structures and spins come from semilocal functionals, and a hybrid too can misplace such a shell. That near the valence-band top, and at so high a charge, (+2/+1) may not lie in the gap at all, given the error of the correction for the cell's size.", "The charge 0 is stable by only 0.04 eV, which is within this method's error, so it may not be stable at all."], "on DD-RSH-CAM": ["Our DFT code then relaxed the perfect cell and ten of the defect's structures in DD-RSH-CAM, on the same lattice but without dispersion forces. The perfect cell's atoms moved by up to 0.01 Å, which gained 0.01 eV, and the defect's structures were given the same moves beforehand. The valence-band top and the gap of 1.57 eV are DD-RSH-CAM's by our DFT code for the crystal's own cell, whose atoms were relaxed likewise, but on a k-mesh and with its symmetry kept. That widened the gap by 0.01 eV. DD-RSH-CAM's share of exact exchange falls from 100% at short range to 9% at long range, which is the inverse of the crystal's electronic permittivity, and is half way between at 0.4 Å.", "A carrier is widely spread in the hybrid. Such an electron's level is less sure, and for interstitial 3d metals in Si has come out too shallow. The levels beside a charge of −1 aren't settled.", "At each structure's end our DFT code searched for a lower electronic state, with the net spin free. The atoms were held in that search, so it can miss a state that is lower only once they have moved. At a charge of +3 it found a state 1.48 eV lower, with a net moment of 2.0 μB, which isn't counted, since a carrier is in a band or a wide orbital there, which gains too much by exchange with itself in so small a cell. At a charge of +2 the state that counts is that search's, with three unpaired electrons, and lies 1.45 eV below the state with one unpaired electron from which the search began, which is part of its gain on relaxing. At a charge of +1 the state that counts is that search's, with two unpaired electrons, and lies 2.19 eV below the state with no net spin from which the search began, which is part of its gain on relaxing. At a charge of −1 the state that counts is that search's, with two unpaired electrons, and lies 1.82 eV below the state with no net spin from which the search began, which is part of its gain on relaxing.", "At a charge of 0 the defect was also relaxed from the structure and spin that it has in HSE06, which gave no clearly lower state that it holds tightly. At a charge of −1 the defect was also relaxed from the structure and spin that it has in HSE06, which gave no clearly lower state that it holds tightly.", "With r²SCAN+rVV10, VASP also relaxed the states that are stable or nearly so in a larger supercell, of 144 atoms whose images lie 15.3 Å apart, and corrected them likewise. That changed their energies by +0.07 eV at +3, +0.02 eV at +2, −0.06 eV at +1, 0.00 eV at 0 and −0.06 eV at −1. In that cell they and the perfect crystal were last relaxed with four k-points in place of one, which by itself changed their energies by up to 0.03 eV. DD-RSH-CAM wasn't run in that cell, and its energies at those charges are given the same changes. Any other charge takes the change of the nearest one that was repeated.", "It takes more than one electron at once (negative U), and there the charge 0 lies 0.21 eV higher.", "Counting from the valence-band top, the study from r²SCAN+rVV10's energies, in HSE06's gap of 1.6 eV, has (+2/+1) at 0.23 eV; (+1/−1) at 0.90 eV. That puts (+2/+1) 1.39 eV and (+1/−1) 0.71 eV below HSE06's conduction-band bottom.", "At a charge of +2, with three unpaired electrons and 90% of the atoms' spin on one Co, it has 3 S at 2.40 Å and 3 Ge at 2.48 to 2.79 Å. At a charge of +1, with two unpaired electrons and 76% of the atoms' spin on one Co, it has 3 S at 2.34 to 2.62 Å and 3 Ge at 2.50 to 2.66 Å. At a charge of −1, with two unpaired electrons and 75% of the atoms' spin on one Co, it has 3 S at 2.33 to 2.63 Å and 3 Ge at 2.55 to 2.62 Å, and one S atom has moved 0.9 Å away from it.", "The defect's own relaxation in DD-RSH-CAM gained 0.09 eV at +3, 1.68 eV at +2, 2.49 eV at +1, 0.40 eV at 0 and 2.01 eV at −1. At a charge of −1 a carrier has a wide orbital, which in so small a cell gains up to 0.15 eV too much by exchange with itself, so it may be bound that much less.", "The atoms then move, by 7.1 amu^½ Å in mass-weighted distance, and give 0.57 eV to phonons, so the emission peaks at 0.45 eV. Of that relaxation, 0.08 eV is the correction for the cell's size, mostly for the ions' polarisation beyond it. The motion and its forces are only those within the cell. By the forces that set off that motion, the phonons' mean energy is 16 meV, and so the Huang–Rhys factor is 35. That makes the band 0.23 eV wide at half its height in the cold, and 0.41 eV at 300 K. The two states' parabolas cross 0.09 eV up, which is the classical barrier to capture without light. Any error in DD-RSH-CAM's gap passes into these energies. Stiff modes rule the phonons' mean energy, so the Huang–Rhys factor is a lower bound. This isn't the light of a transition within Co's own d or f shells, which wasn't calculated. This hybrid's light, as it's calculated here, wasn't checked against measurement. This capture's relaxation rests on one k-point in the first supercell, and has no usable check on more. ", "Where Co has a partly filled d or f shell, its levels are less sure, since its starting structures and spins come from semilocal functionals, and a hybrid too can misplace such a shell."]}, "run_times": ["HSE06 single point, with a search for lower states, in our DFT code, 2 runs (64 to 65 atoms): 550 to 626 s each on 8 vCPUs (AMD EPYC, Intel Xeon).", "HSE06 relaxation, with a search for lower states, in our DFT code, 11 runs (64 to 65 atoms): 269 to 4,317 s each on 8 vCPUs (AMD EPYC, Intel Xeon).", "HSE06 band edges of the host in our DFT code, 2 runs (16 atoms): 74 to 84 s each on 16 vCPUs (Intel Xeon).", "HSE06 relaxation of the host's own cell in our DFT code (16 atoms): 64 s on 8 vCPUs (Intel Xeon).", "DD-RSH-CAM single point, with a search for lower states, in our DFT code, 2 runs (64 to 65 atoms): 803 to 1,739 s each on 8 vCPUs (AMD EPYC, Intel Xeon).", "DD-RSH-CAM relaxation, with a search for lower states, in our DFT code, 13 runs (64 to 65 atoms): 260 to 26,009 s each on 8 vCPUs (AMD EPYC, Intel Xeon).", "DD-RSH-CAM band edges of the host in our DFT code, 2 runs (16 atoms): 119 to 123 s each on 16 vCPUs (Intel Xeon).", "DD-RSH-CAM relaxation of the host's own cell in our DFT code (16 atoms): 215 s on 8 vCPUs (Intel Xeon).", "HSE06 single point of a reference in our DFT code (2 atoms): 239 s on 8 vCPUs (AMD EPYC).", "r²SCAN+rVV10 single point, with a search for lower states, in our DFT code, 4 runs (64 to 65 atoms): 67 to 190 s each on 8 vCPUs (AMD EPYC, Intel Xeon).", "r²SCAN+rVV10 single point of a reference in our DFT code (2 atoms): 22 s on 8 vCPUs (AMD EPYC)."]}